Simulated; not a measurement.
{"formula": "Ti3S4", "space_group": "P6_3/m", "property": "optical response and colour of a metal", "method": {"name": "r²SCAN", "program": "dft", "known_error": "In our tests on 21 metals, its reflectance near 633 nm missed the measured one by 4 percentage points in the median, but by 19 to 28 in copper, TiN and AuAl₂, and in an earlier test by 38 in VN."}, "notes": ["The spectrum is that of independent particles, without local fields or spin–orbit coupling. The free electrons' damping isn't calculated, but taken as 0.1 eV. The transitions between bands are smeared by 0.1 eV, and their lifetimes, which would smooth peaks and dips, are left out.", "A reflectance is a flat surface's at normal incidence, and the colour is that of its mirror reflection in daylight. They and ε are means over polarisations. The film is free-standing and has that mean ε, and the sunlight is AM1.5G. The sphere is far smaller than the wavelength, and a value for a range is a mean over photon energy. The dip is the lowest clear local minimum from 390 to 750 nm, and its place is only rough.", "The lowest plasmon is taken as the first energy at which ε₁ rises through zero with an ε₂ under 2, or under 5 if that zero is sharp. The strongest peak of energy loss can lie far higher."], "caution": "The crystal's structure or ground state is in some doubt; see the notes after the results.", "structure": {"cell": {"a": 9.475, "c": 3.412}, "sites": [["Ti", "6h", 0.4867, 0.1337, 0.25], ["S", "2c", "1/3", "2/3", 0.25], ["S", "6h", 0.3578, 0.3091, 0.25]], "relaxed_in": "r²SCAN", "starting_structure": "a guess, made by putting other elements into another crystal's structure, and relaxing or resizing it with learned potentials"}, "values": {"unscreened_plasma_energy_of_free_electrons_eV": 1.84, "least_unscreened_plasma_energy_over_polarisations_eV": 1.65, "polarisation_of_plasmon_and_onset": "across c", "lowest_plasmon_eV": 2.79, "interband_onset_eV": null, "width_of_clear_window_above_plasmon_eV": 0.0, "reflectance_percent": {"450 nm": 31, "550 nm": 34, "633 nm": 39, "650 nm": 39}, "permittivity_at_633_nm": {"ε1": 1.1, "ε2": 9.3}, "dip_in_reflectance": {"wavelength_nm": 550, "reflectance_percent": 33}, "interband_ε2": {"0.5 eV": 38, "0.75 eV": 32, "1 eV": 33, "1.25 eV": 19, "1.5 eV": 9.9, "2 eV": 8.9, "3 eV": 4.8, "5 eV": 6.7}, "colour_CIELAB": {"L*": 67, "a*": -3, "b*": 3, "C*": 5}, "sunlight_absorbed_by_an_opaque_piece_percent": 54, "daylight_through_a_10_nm_film_percent": 45, "width_of_hyperbolic_range_eV": 0.0, "absorption_of_a_small_sphere_in_water_um2_per_um3": {"400 to 700 nm": 25, "700 to 1350 nm": 10}, "mean_interband_ε2_from_800_to_2500_nm": 26}, "ground_state": {"method": "r²SCAN", "program": "dft", "energy_above_hull_meV_per_atom": 0, "magnetic_order": "none"}, "notes_on_the_results": {"notes": ["The free electrons' plasma energy is 1.84 eV (1.9 across c and 1.7 along c). The plasmon is given for light polarised across c, where the crystal conducts best. That polarisation's ε₁ first rises through zero at 0.42 eV, but with an ε₂ of 34 that is too damped to count as a plasmon. The lowest zero that is sharp, or has little loss, is the plasmon at 2.79 eV. By axis, the lowest plasmons are: 2.79 eV (a zero at 0.42 eV is too damped) across c and 7.02 eV (a zero at 0.13 eV is too damped) along c.", "Up to 8 eV, the mean ε₂ of the transitions between bands has a local peak of 7.8 at 4.5 eV. For light polarised across c, the ε₂ of the transitions between bands is already over 1 at 0.3 eV, the lowest energy that is looked at, so no onset is given. It is over 1 at the plasmon, so no clear window, in which it would stay under 1, opens there.", "Between 0.5 and 5 eV, a small sphere of it in water absorbs with its most prominent peak at 2.70 eV, where its cross-section for each volume is 45 μm² per μm³ and ε is −1.8 + 4.6i for the polarisation that absorbs most. The sphere's plasmon needs ε₁ near −3.5 and a small ε₂.", "From 7.22 eV to 7.88 eV, ε₁ is negative for one polarisation and positive for another, and that is the widest of several such stretches. But to count as hyperbolic it has to be larger in size than ε₂ in both, and no such range is 0.05 eV wide. Within that stretch it comes nearest at 7.41 eV, where ε is −1.3 + 5.9i across c and 0.97 + 4.2i along c.", "The remaining notes are on the crystal's structure and ground state.", "Only estimates put some other structures of this formula higher, so one may still be lower. They rest partly on a stored DFT result in the DFT code's r²SCAN+rVV10, shifted by a fit to the scale of the DFT code's r²SCAN, and partly on a structure that a learned potential relaxed, and DFT didn't."]}, "run_times": {"this_property": ["r²SCAN single point with independent-particle optics (14 atoms, 325 k-points, 107 empty bands): 73 min on 4 vCPUs (AMD EPYC)."]}}